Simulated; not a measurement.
{"property": "binding of a point defect to a dislocation", "host": "GaP", "host_structure": "zinc-blende", "dislocation": "90° Shockley partial", "burgers_vector": "1/6⟨112⟩, 2.23 Å long", "line": "⟨110⟩", "glide_plane": "{111}", "core": "P core", "form": "glide set, with the double-period reconstruction", "defect": "Ni in place of Ga", "series": ["Substitutes for Ga, and its vacancy, at the 90° Shockley partial (P core; double period) in GaP, by defect", "Ni in place of Ga at the dislocations of GaP, by dislocation"], "definition": "The defect's energy in the perfect crystal less that at its best place found at the core, each over the same cell without it, so that a positive value means attraction. The defect is defined by the atoms added and removed, and may take any shape. The main value has the Fermi level at the middle of each method's own gap, and on each side the charge that HSE06 makes stable there, among those found. The cores' own bands keep their filling.", "cell": "A periodic cell of 576 atoms, 15.4 Å long along the line, has two straight dislocations of opposite sign, joined by a ribbon of intrinsic stacking fault. Each lies 19 Å from the nearest other, and the cell was strained to cancel its mean stress, except along the line. The two cores are chemically unlike, and can carry opposite charges, which shifts each one's electrostatic potential. One dislocation takes the defect.", "method": "Plane-wave PAW DFT in our DFT code, at 0 K, with no vibrations or spin–orbit coupling. Every run has a cutoff of 330 eV (the middle of its fade, and below the program's default for many elements) and Gaussian smearing of 0.01 eV. r²SCAN relaxed the structures, at its own lattice. The values in HSE06 and a dielectric-dependent r²SCAN hybrid (10.7% exact exchange, which is 1/ε∞ in r²SCAN) are single points on those. Each supercell's energy follows our DFT code's search for lower electronic states, magnetic ones included. The reference is a perfect supercell of 576 atoms with the same length along the line. Forces are under 0.02 eV/Å, at the k-point (¼, ¼, ¼). Charged cells have Kumagai and Oba's correction, with r²SCAN's static permittivity (a mean of 11.4), and the two cells are aligned by the potential at the atoms farthest from the cores. A charge counts only where our own test finds its carriers bound to the defect, and not spread through the cell or along a core. A carrier that only a hybrid's own relaxation would trap is missed.", "search": "At the core the learned potential PET-OMat made 65 relaxations, from unlike sites and from random leaps. At each charge of the main search another learned potential relaxed 45 starts. DFT relaxed 16 structures: the lowest of those and some sites picked for their strain or bonding, and at other charges its own lowest and some with a bond opened. The perfect crystal was searched likewise, with 5 in DFT.", "known_errors": "This kind of calculation missed its small check against measurements. In Si, r²SCAN binds neutral O 44% and neutral B 90% more strongly than measured, and neutral Au 53% more weakly, though measurements average over sites. A weaker check of sites, mostly against images of nitride alloys, passed with 9 of 10: in eight cases in GaN, AlN and diamond (four from one experiment) r²SCAN puts the solute on the observed side of the core, as its size alone would, and in GaN it picks the dislocation that gathers more Al, but not the one that gathers more Mg. Binding energies in other hosts, and the charge levels, are unchecked. In 15 repeats, a cell with 1.8 times the atoms changed r²SCAN's binding by 0.025 eV (3%) on average, and by up to 0.08 eV (20%) for a charged dopant in GaAs. In 5, a longer line changed it by 0.016 eV (1%) on average. In 29 random cases, two searches from different seeds, one twice as wide and neither with exchanges of atoms, gave main values within 0.05 eV in 25. For a vacancy and an interstitial in SiC they differed by 0.6 and 0.7 eV (19 and 66%). In 6 cases the energy at some charge differed by over 0.1 eV, so the other charges and the levels are less sure. On 67 bindings in 14 semiconductors, r²SCAN in VASP differed by 0.024 eV (2%) on average, and at most by 0.18 eV (43%), for Cu in InP. That leaves out five in which VASP ended in another spin state, and those in which it gave no value. In 58 tests of r²SCAN, PBEsol and RPBE on small cells, these settings gave forces within 0.5% of those at 600 eV with the default cores.", "doubts": ["A charged defect's binding here includes the electrostatic potential of a charged line, which depends on the distance to the other core, and in a real crystal on its screening.", "Some of these results are doubtful; see the notes after them."], "charge": {"at_the_core": -2, "in_the_perfect_crystal": -1}, "binding_energy_eV": {"r²SCAN": 1.23, "HSE06": 1.06, "dielectric-dependent r²SCAN hybrid": 1.06}, "agreement": "All find attraction. They span 0.17 eV, or 15% of their mean size.", "by_charge": {"+1": {"r²SCAN at the core": "changes the other dislocation's bonds, probably by passing carriers to it", "r²SCAN in the perfect crystal": "leaves holes in a band"}, "0": {"r²SCAN at the core": "leaves holes in a band", "r²SCAN in the perfect crystal": "4 P at 2.26 Å, 3.0 μB"}, "−1": {"r²SCAN at the core": "4 P at 2.16–2.31 Å, 0.0 μB", "r²SCAN in the perfect crystal": "4 P at 2.27 Å, 2.0 μB", "binding_eV": {"r²SCAN": 1.01, "HSE06": 0.77}}, "−2": {"r²SCAN at the core": "4 P at 2.18–2.30 Å, 1.0 μB", "r²SCAN in the perfect crystal": "4 P at 2.22–2.25 Å, 1.0 μB", "binding_eV": {"r²SCAN": 1.61, "HSE06": 1.58}}, "−3": {"r²SCAN at the core": "4 P at 2.14–2.27 Å, 0.0 μB, but not stable while the clean core is neutral, so the core itself may hold these carriers", "r²SCAN in the perfect crystal": "4 P at 2.17 Å, 0.0 μB"}}, "charge_levels": {"about": "Transitions between the charges that count, in eV above the perfect crystal's valence edge, so with no shallow, hydrogen-like ones. HSE06 has only the charges that r²SCAN makes stable in or near its gap, at the core or in the crystal. The core's are given only within the window in which the clean core stays neutral, as judged by the clean array's bands and by opening a bond to trap two carriers. Here it's narrowed by a deeper trap, which separate runs found by relaxing a guest's charged form without the guest.", "r²SCAN": {"crystal's_gap": 1.85, "in_the_perfect_crystal": {"0/−1": 0.47, "−1/−2": 1.31}, "window": [0.45, 0.92], "at_the_core": {"−1/−2": 0.71}, "binding_eV_with_the_Fermi_level_at_the_window's_ends": [0.99, 1.22]}, "HSE06": {"crystal's_gap": 2.23, "in_the_perfect_crystal": {"0/−1": 0.38, "−1/−2": 1.64}, "window": [0.52, 1.25], "at_the_core": {"−1/−2": 0.83}, "binding_eV_with_the_Fermi_level_at_the_window's_ends": [0.77, 1.19]}}, "structures_in_r²SCAN": {"about": "Of the main states. Atoms are given in Å from the guest, with z along the line, and at the core y normal to {111}. The crystal's nearest neighbours are 2.36 Å apart. A Löwdin charge depends on its basis, and suits only a comparison of the two places.", "clean_core": {"period_ang": 7.71, "in_7.71_ang_of_line": {"rings_of_3_4_5_or_7_atoms": {"5": 4, "7": 8}, "atoms_without_their_four_usual_neighbours": {"P bonded to 3 Ga and 1 P": 4}}, "shortest_and_longest_bonds_ang": {"Ga–P": [2.29, 2.49], "P–P": [2.25, 2.25]}, "least_and_greatest_bond_angle_deg": [93, 133]}, "at_the_core": {"ang_from_the_core's_middle": 0.8, "side": "away from the extra half-plane (stretched)", "clean_site's_Voronoi_volume_percent_over_the_crystal's": 4.0, "clean_site's_neighbours": {"P": 4}, "electron's_potential_energy_at_the_clean_site_over_the_far_atoms'_eV": -0.59, "nearest_atoms": "4 P at 2.18–2.30 Å", "ang_off_its_site": 0.04, "host_atoms_that_moved_over_0.3_bonds": 0, "Lowdin_charge_e": 0.62, "moment_added_to_the_cell_muB": 1.0, "guest's_Hirshfeld_moment_muB": 0.63, "charge_correction_eV": 0.25, "atoms": ["Ni 0.00 0.00 0.00", "P 1.25 -0.83 -1.58", "P -2.02 -0.83 -0.50", "P -0.02 -0.83 2.12", "P 0.69 2.17 -0.33", "Ga -0.40 3.07 1.53", "Ga -3.21 0.01 1.32", "Ga 0.55 -3.13 1.69", "P 3.40 -0.90 -0.77", "Ga -2.96 0.01 -2.44", "Ga -0.38 3.09 -2.24", "P -2.06 -0.93 3.13", "Ga 0.78 -3.12 -2.17", "P -2.76 2.36 1.47", "Ga -2.51 -3.11 -0.46", "Ga 1.35 0.03 3.80", "Ga 1.41 0.06 -3.82"]}, "in_the_perfect_crystal": {"nearest_atoms": "4 P at 2.27 Å", "ang_off_its_site": 0.1, "host_atoms_that_moved_over_0.3_bonds": 0, "Lowdin_charge_e": 0.83, "moment_added_to_the_cell_muB": 2.0, "guest's_Hirshfeld_moment_muB": 1.23, "charge_correction_eV": 0.06, "atoms": ["Ni 0.00 0.00 0.00", "P 1.08 -0.78 1.83", "P -0.07 2.26 -0.14", "P -2.16 -0.71 -0.13", "P 0.98 -0.71 -1.92", "Ga -0.01 -0.01 3.75", "Ga -1.13 3.12 1.78", "Ga 3.28 -0.01 1.86", "Ga 2.12 3.12 -0.10", "Ga -3.33 0.01 1.78", "Ga 1.09 -3.11 1.87", "Ga -2.24 -3.06 -0.09", "Ga 3.23 0.00 -2.00", "Ga 1.06 -3.06 -2.00", "Ga -0.03 0.01 -3.91", "Ga -3.36 0.01 -2.00", "Ga -1.14 3.16 -2.00"]}}, "notes_on_the_results": {"doubts": ["In r²SCAN the clean cell would itself take up charge at that Fermi level, so the neutral line isn't the true reference there."]}, "run_times": ["r²SCAN relaxation of the host alone in the dipole's cell, with a search for lower electronic states, in our DFT code (576 atoms): 44 s on one H200.", "a search of a defect's sites and shapes, with the learned potential PET-OMat, 2 runs (576 atoms): 99 to 268 s each on 16 vCPUs (AMD EPYC, Intel Xeon).", "r²SCAN relaxation of the defect in the dipole's cell, with a search for lower electronic states, in our DFT code, 16 runs (576 atoms): 85 to 296 s each on one H100.", "relaxations with a learned potential, and not DFT, 10 runs (576 atoms): 2 to 11 s each on one shared H100.", "HSE06 single point of the defect in the dipole's cell, with a search for lower electronic states, in our DFT code, 3 runs (576 atoms): 136 to 458 s each on one H100.", "HSE06 single point of the host alone in the dipole's cell, with a search for lower electronic states, in our DFT code (576 atoms): 79 s on one H200.", "r²SCAN relaxation of carriers that the clean core traps, in the dipole's cell, with a search for lower electronic states, in our DFT code, 2 runs (576 atoms): 50 to 233 s each on one H100.", "HSE06 single point of carriers that the clean core traps, in the dipole's cell, with a search for lower electronic states, in our DFT code (576 atoms): 93 s on one H100.", "dielectric-dependent r²SCAN hybrid single point of the defect in the dipole's cell, with a search for lower electronic states, in our DFT code (576 atoms): 210 s on one H100.", "dielectric-dependent r²SCAN hybrid single point of the host alone in the dipole's cell, with a search for lower electronic states, in our DFT code (576 atoms): 105 s on one H200.", "r²SCAN relaxation of the host alone in the perfect supercell, with a search for lower electronic states, in our DFT code (576 atoms): 35 s on one H200.", "r²SCAN relaxation of the defect in the perfect supercell, with a search for lower electronic states, in our DFT code, 5 runs (576 atoms): 70 to 116 s each on one H100.", "HSE06 single point of the defect in the perfect supercell, with a search for lower electronic states, in our DFT code, 4 runs (576 atoms): 140 to 396 s each on one H100.", "HSE06 single point of the host alone in the perfect supercell, with a search for lower electronic states, in our DFT code (576 atoms): 79 s on one H200.", "dielectric-dependent r²SCAN hybrid single point of the defect in the perfect supercell, with a search for lower electronic states, in our DFT code (576 atoms): 262 s on one H100.", "dielectric-dependent r²SCAN hybrid single point of the host alone in the perfect supercell, with a search for lower electronic states, in our DFT code (576 atoms): 112 s on one H200."]}